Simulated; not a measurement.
{"series": "NH₂ on the dangling bonds in a stack of SiO₂ on relaxed Si₀.₂₅Ge₀.₇₅(001)", "what_changes": "the site", "about": "These values are gathered from the members' own records, and the series may have further members that aren't given here. A pair of members is compared in the methods that have both. The methods disagree on it if two put it in opposite orders, each by more than any stated margin, and it's otherwise too close to tell if one is within that margin. Signs are counted likewise. A percentage is null where the mean size is within the margin. Agreement between methods doesn't show that they're right.", "quantities": [{"quantity": "the binding energy against the free atoms or radicals, in eV, with the Fermi level at mid-gap in Si₀.₂₅Ge₀.₇₅", "methods_and_checks": ["Plane-wave PAW DFT, with waves that fade out about a cutoff of 510 eV and end at 561, the one k-point (¼, ¼, ¼) and 0.01 eV of Gaussian smearing. The meta-GGA r²SCAN and the screened hybrid HSE06 each relaxed all the atoms, at a fixed lattice. The learned potential PET-MAD proposed the forms. Each defect is in its lowest held charge, and a group such as OH is whole unless a note says otherwise. A layer's band edges are calculated apart, in the same functional on a k-mesh, and lined up by the potential at its inner atoms. They are the bulk material's, and lack a thin layer's confinement, though a monolayer's are those of the lone sheet. A crystal's have r²SCAN's shift from spin–orbit coupling, which nothing else has, and a glass's lie in the tails of its bands. Against 10 measured activation energies of H₂'s reaction with dangling bonds and of the H's loss, with zero-point terms, HSE06 was 0.35 eV off on average (16% of their size). That missed our marks, but beat predicting no change between like cases. The others' mean misses were: HISS 0.36 eV (17%), r²SCAN 0.39 eV (18%). At the Si and Ge of a channel, its barriers counted from H₂ in the gas were on average 0.33 eV too low (21%), and its energies to free an H atom 0.48 eV too high (18%). Some of the measured barriers count from H₂ dissolved in the oxide, which could move that first error by 0.1 eV (6%) either way. Those are all in Si, SiGe, SiC or SiO₂, and no other material's, passivant's or step's energy was checked. r²SCAN's anharmonic X–H stretches were on average 2.6% from 12 measured ones, some of them on free surfaces. That failed our check, as it did no better between like cases than predicting no change. Against 10 measured levels of dangling bonds at Si and SiC under SiO₂, HSE06 was 0.58 eV off on average (28% of the gap). That failed our check, as it did no better between like cases than predicting no change. On Si its +1/0 levels were on average 0.31 eV too low (28%), and its 0/−1 levels 0.13 eV too high (12%). On SiC those of a C adatom over a second-layer C, which may not be the measured centre, were 2.01 eV too high (62%). Against 46 measured levels of main-group defects in bulk crystals, placed in the middle of such stacks' channels, HSE06 gave a value for 43, and was 0.13 eV off on average (7% of the gap). That missed our marks, but beat predicting no change between like cases. Against 24 measured levels of transition metals placed likewise, HSE06 was 0.18 eV off on average (13% of the gap). That passed our check. Against 9 measured levels in insulators, which are less surely assigned, HSE06 gave a value for 7, and was 0.54 eV off on average (8% of the insulator's calculated gap), mostly too low. That missed our marks, but beat predicting no change between like cases. Against 36 measured valence offsets at insulators, HSE06 was 0.73 eV off on average (36% of their size), mostly too low. That missed our marks, but beat predicting no change between like cases. HSE06's isotropic hyperfine couplings were a median of 22% from 9 measured ones. That missed our marks, but beat predicting no change between like cases. For SiO₂ on relaxed Si₀.₂₅Ge₀.₇₅(001), the HSE06 barrier for electrons from Si₀.₂₅Ge₀.₇₅ into amorphous SiO₂, as a mean over its interfaces, is 0.81 eV (26%) under one laboratory's measurement. On SiO₂ on relaxed Si₀.₂₅Ge₀.₇₅(001): The alloy's order has two planes of pure Ge and two of half Ge in turn, which a trend with depth will follow."], "members": [{"member": "a dangling bond on Ge, backed by two Ge and one Si, at H109, 0.5 Å into the Si₀.₂₅Ge₀.₇₅ from interface 2, relaxed Si₀.₂₅Ge₀.₇₅(001) under SiO₂", "note": "At mid-gap HSE06 has the charge −1 when bare, and 0 with the passivant. The stack was built round an H atom at this site, so a larger passivant may have less room than one that was there as the insulator grew.", "HSE06": 2.52, "HISS": 2.74, "r²SCAN": 2.54}, {"member": "a dangling bond on Ge, backed by two Si and one Ge, at H107, 1.4 Å into the Si₀.₂₅Ge₀.₇₅ from interface 1, relaxed Si₀.₂₅Ge₀.₇₅(001) under SiO₂", "note": "The stack was built round an H atom at this site, so a larger passivant may have less room than one that was there as the insulator grew. In HSE06 the passivant isn't only a cap, as it also bonds to other atoms: in charge 0, Si117. Such a charge's energies aren't those of one bond.", "HSE06": 2.7, "HISS": 2.75, "r²SCAN": 2.73}], "agreement": {"margin": 0.05, "all methods": {"on_each_member's_sign": {"agree": 2, "disagree": 0}, "on_each_pair's_order": {"agree": 0, "disagree": 0, "too_close_to_tell": 1}}, "HISS against HSE06": {"on_each_member's_sign": {"agree": 2, "disagree": 0}, "on_each_pair's_order": {"agree": 0, "disagree": 0, "too_close_to_tell": 1}, "mean_difference": 0.135, "mean_absolute_difference_as_percent_of_the_mean_size": 5.2, "mean_absolute_difference_in_changes_between_members_as_percent_of_their_mean_size": 94.4}, "r²SCAN against HSE06": {"on_each_member's_sign": {"agree": 2, "disagree": 0}, "on_each_pair's_order": {"agree": 1, "disagree": 0}, "mean_difference": 0.025, "mean_absolute_difference_as_percent_of_the_mean_size": 1.0, "mean_absolute_difference_in_changes_between_members_as_percent_of_their_mean_size": 5.6}}}, {"quantity": "the energy that passivation takes up, in eV, with atoms exchanged with their elements and the Fermi level at mid-gap in Si₀.₂₅Ge₀.₇₅", "methods_and_checks": ["Plane-wave PAW DFT, with waves that fade out about a cutoff of 510 eV and end at 561, the one k-point (¼, ¼, ¼) and 0.01 eV of Gaussian smearing. The meta-GGA r²SCAN and the screened hybrid HSE06 each relaxed all the atoms, at a fixed lattice. The learned potential PET-MAD proposed the forms. Each defect is in its lowest held charge, and a group such as OH is whole unless a note says otherwise. A layer's band edges are calculated apart, in the same functional on a k-mesh, and lined up by the potential at its inner atoms. They are the bulk material's, and lack a thin layer's confinement, though a monolayer's are those of the lone sheet. A crystal's have r²SCAN's shift from spin–orbit coupling, which nothing else has, and a glass's lie in the tails of its bands. Against 10 measured activation energies of H₂'s reaction with dangling bonds and of the H's loss, with zero-point terms, HSE06 was 0.35 eV off on average (16% of their size). That missed our marks, but beat predicting no change between like cases. The others' mean misses were: HISS 0.36 eV (17%), r²SCAN 0.39 eV (18%). At the Si and Ge of a channel, its barriers counted from H₂ in the gas were on average 0.33 eV too low (21%), and its energies to free an H atom 0.48 eV too high (18%). Some of the measured barriers count from H₂ dissolved in the oxide, which could move that first error by 0.1 eV (6%) either way. Those are all in Si, SiGe, SiC or SiO₂, and no other material's, passivant's or step's energy was checked. r²SCAN's anharmonic X–H stretches were on average 2.6% from 12 measured ones, some of them on free surfaces. That failed our check, as it did no better between like cases than predicting no change. Against 10 measured levels of dangling bonds at Si and SiC under SiO₂, HSE06 was 0.58 eV off on average (28% of the gap). That failed our check, as it did no better between like cases than predicting no change. On Si its +1/0 levels were on average 0.31 eV too low (28%), and its 0/−1 levels 0.13 eV too high (12%). On SiC those of a C adatom over a second-layer C, which may not be the measured centre, were 2.01 eV too high (62%). Against 46 measured levels of main-group defects in bulk crystals, placed in the middle of such stacks' channels, HSE06 gave a value for 43, and was 0.13 eV off on average (7% of the gap). That missed our marks, but beat predicting no change between like cases. Against 24 measured levels of transition metals placed likewise, HSE06 was 0.18 eV off on average (13% of the gap). That passed our check. Against 9 measured levels in insulators, which are less surely assigned, HSE06 gave a value for 7, and was 0.54 eV off on average (8% of the insulator's calculated gap), mostly too low. That missed our marks, but beat predicting no change between like cases. Against 36 measured valence offsets at insulators, HSE06 was 0.73 eV off on average (36% of their size), mostly too low. That missed our marks, but beat predicting no change between like cases. HSE06's isotropic hyperfine couplings were a median of 22% from 9 measured ones. That missed our marks, but beat predicting no change between like cases. For SiO₂ on relaxed Si₀.₂₅Ge₀.₇₅(001), the HSE06 barrier for electrons from Si₀.₂₅Ge₀.₇₅ into amorphous SiO₂, as a mean over its interfaces, is 0.81 eV (26%) under one laboratory's measurement. On SiO₂ on relaxed Si₀.₂₅Ge₀.₇₅(001): The alloy's order has two planes of pure Ge and two of half Ge in turn, which a trend with depth will follow."], "members": [{"member": "a dangling bond on Ge, backed by two Ge and one Si, at H109, 0.5 Å into the Si₀.₂₅Ge₀.₇₅ from interface 2, relaxed Si₀.₂₅Ge₀.₇₅(001) under SiO₂", "note": "At mid-gap HSE06 has the charge −1 when bare, and 0 with the passivant. The stack was built round an H atom at this site, so a larger passivant may have less room than one that was there as the insulator grew.", "HSE06": -1.04, "HISS": -1.39, "r²SCAN": -1.05}, {"member": "a dangling bond on Ge, backed by two Si and one Ge, at H107, 1.4 Å into the Si₀.₂₅Ge₀.₇₅ from interface 1, relaxed Si₀.₂₅Ge₀.₇₅(001) under SiO₂", "note": "The stack was built round an H atom at this site, so a larger passivant may have less room than one that was there as the insulator grew. In HSE06 the passivant isn't only a cap, as it also bonds to other atoms: in charge 0, Si117. Such a charge's energies aren't those of one bond.", "HSE06": -1.22, "HISS": -1.4, "r²SCAN": -1.24}], "agreement": {"margin": 0.05, "all methods": {"on_each_member's_sign": {"agree": 2, "disagree": 0}, "on_each_pair's_order": {"agree": 0, "disagree": 0, "too_close_to_tell": 1}}, "HISS against HSE06": {"on_each_member's_sign": {"agree": 2, "disagree": 0}, "on_each_pair's_order": {"agree": 0, "disagree": 0, "too_close_to_tell": 1}, "mean_difference": -0.265, "mean_absolute_difference_as_percent_of_the_mean_size": 23.5, "mean_absolute_difference_in_changes_between_members_as_percent_of_their_mean_size": 94.4}, "r²SCAN against HSE06": {"on_each_member's_sign": {"agree": 2, "disagree": 0}, "on_each_pair's_order": {"agree": 1, "disagree": 0}, "mean_difference": -0.015, "mean_absolute_difference_as_percent_of_the_mean_size": 1.3, "mean_absolute_difference_in_changes_between_members_as_percent_of_their_mean_size": 5.6}}}]}